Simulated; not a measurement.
{"title": "SF₄ breaking its S–F bond, on bare monoclinic WO₃(001)", "sort": "an etchant's dissociation", "process": "chemical etching, by neutral molecules or atoms in a vacuum, with no ions, light or solvent", "equation": "the surface + SF₄(g) → F (on 1 W) + SF₃ (on 1 O)", "notation": "A star marks an atom that is bound to the rest of the solid, a dot a dangling bond, and (g) one molecule or atom in the gas.", "surface": "bare monoclinic WO₃(001).", "molecules": ["SF₄, sulfur tetrafluoride"], "series": [{"series": "A molecule breaks one of its bonds on a bare surface (the surface: bare monoclinic WO₃(001))", "what_changes": "the etchant", "here": "SF₄"}, {"series": "A molecule breaks one of its bonds on a bare surface (the etchant: SF₄)", "what_changes": "the surface and its site", "here": "bare monoclinic WO₃(001)"}], "method": {"slab": "The slab was cut from the bulk crystal, with 4 layers of octahedra, of which the lowest 2 are held. Half of the outer W keep their upright O. Its back is bare and relaxed. For this record DFT relaxed all but the 64 held atoms of the slab's 128 (W₃₂O₉₆), in a periodic cell of 10.42 by 10.42 Å at 90° (1.08 nm²) that is 32.5 Å high.", "dft": "Plane-wave PAW DFT, with a cutoff of 570 eV (around which the plane waves fade out), a 2×2 mesh of k-points shifted from Γ by 0.5 and 0.5 of a step, Gaussian smearing of 0.01 eV and a dipole correction. Each gas is one molecule in a box, at the same cutoff. Structures were converged on r²SCAN+rVV10's own forces, to 0.03 eV/Å unless a doubt says otherwise, by our optimiser, in which a learned potential only chooses the next point. Each energy is then a single point with a search for lower electronic states, magnetic ones included. The values in HSE06-D3(BJ), rev-vdW-DF2, RPBE and ωB97M-V are such single points on r²SCAN+rVV10's structures, and not those methods' own minima or saddles. RPBE has no dispersion term, so can put a state that dispersion binds, as it does a large adsorbed molecule, far too high.", "search": "Paths were searched with the potential PET-MAD (PET-MAD-S 1.6, learned from r²SCAN without spin), with D3(BJ) added. From 16 choices of reacting atoms it relaxed 112 poses with the bonds half made, tried to climb from 22 of them to saddles, and drove the bonds from 26 other starts, and found 24 paths, repeats included. One of the lowest paths was then tried in DFT. Each saddle has a negative curvature in DFT, and was followed down on both sides. A lower path, or another reaction altogether, may exist. Any barrier between the gas and the path's start wasn't searched for in DFT. Beside those counts, a second search from 40 new starts, with another learned potential, offered DFT no further path. The lowest product was sought from poses of the whole gas, and then by 637 relaxations in another learned potential, with the fragments set down at random sites or as in like cases' products. DFT relaxed 5 of the forms that those searches gave. The times that are listed leave out those searches' runs on the potentials.", "zero_point_terms": "They are harmonic, from the vibrations of 13 atoms at and around the reacting bonds, with all the others held.", "warnings": "The optimiser's points go through the program's interface for dynamics, which can warn of a trajectory's energy whenever the search jumps to an unrelated structure. A real change of electronic state at a given structure shows against its single point, and is then listed as a doubt."}, "known_errors": ["This sort of step hasn't been checked against measurements. Where 17 saddles from the same search were set against experiments, mostly for small molecules on silicon and metals, r²SCAN+rVV10's energy from the gas was off by 0.38 eV on average (70% of their mean size), and too low in 16.", "In a random 44 steps with a whole barrier, a harder search from another seed moved that by a mean 0.04 eV (3%), and lowered no highest saddle by over 0.05 eV, but in two it found only a barrier 0.3 or 0.5 eV (5 or 48%) higher. Of eight with a partial or stray path, it lowered one by 1.05 eV (75% of those barriers' mean). Of 11 with no barrier, it gave a saddle in one. ", "Energies are electronic ones, extrapolated to no smearing, with no zero-point, thermal or entropy terms and no spin–orbit coupling. They hold for this slab and coverage, and the slab's size wasn't varied for this case.", "The usual search tries only some starts, at nearby pairs of sites, so for a dissociation it can miss a much easier route, such as an attack from another side or by a farther atom."], "doubts": ["The crystal's relaxed lattice is up to 2.5% from the measured one (Acta Cryst. B 25, 1420), and the slab's W planes lie 3 to 4% further apart than in that relaxed crystal.", "Some of these results are doubtful; see the notes after them."], "reacting_bonds": {"mechanism_searched": "One S–F bond parts. The halves were drawn towards open atoms of the surface, but are free to end anywhere, or to part further.", "site_and_mechanism": "with F drawn to W and S to O", "bonds_to_break": ["F130–S129"], "pairs_that_the_search_drew_together": ["W107–F130", "O125–S129"]}, "outcome": "One saddle was found on the path. The lowest product found with no other bond of the gas parted is another form of F (on 1 W) + SF₃ (on 1 O).", "values": [{"quantity": "barrier", "definition": "The energy of the saddle less that of the adsorbed complex. The path itself starts 0.59 eV above the latter, and no barrier between those two was calculated.", "eV": {"r²SCAN+rVV10": 1.31, "HSE06-D3(BJ)": 1.6, "rev-vdW-DF2": 1.21, "RPBE": 1.36, "ωB97M-V": 1.56}, "agreement": "The slab's 4 methods with dispersion span 0.39 eV, or 30% of r²SCAN+rVV10's value.", "zero_point_term_to_add_eV": {"r²SCAN+rVV10": -0.03}}, {"quantity": "saddle's energy from the gas", "definition": "The energy of the saddle less that of the reactants apart. It's negative where the saddle lies below the gas's level.", "eV": {"r²SCAN+rVV10": 0.29, "HSE06-D3(BJ)": 0.93, "rev-vdW-DF2": 0.44, "RPBE": 1.52, "ωB97M-V": 0.62}, "agreement": "The slab's 4 methods with dispersion agree on the sign, and span 0.64 eV, or 221% of r²SCAN+rVV10's value. RPBE, without dispersion, has the same sign as r²SCAN+rVV10.", "zero_point_term_to_add_eV": {"r²SCAN+rVV10": 0.01}}, {"quantity": "reverse barrier", "definition": "The energy of the saddle less that of the path's end.", "eV": {"r²SCAN+rVV10": 0.7, "HSE06-D3(BJ)": 0.88, "rev-vdW-DF2": 0.6, "RPBE": 0.74, "ωB97M-V": 0.82}, "agreement": "The slab's 4 methods with dispersion span 0.28 eV, or 40% of r²SCAN+rVV10's value.", "zero_point_term_to_add_eV": {"r²SCAN+rVV10": -0.02}}, {"quantity": "largest rise", "definition": "Each method's own largest rise from one state to a later one, between the reactants and the products, among the states that it calculated. In r²SCAN+rVV10 it's from the adsorbed complex to the saddle.", "eV": {"r²SCAN+rVV10": 1.31, "HSE06-D3(BJ)": 1.6, "rev-vdW-DF2": 1.21, "RPBE": 1.52, "ωB97M-V": 1.56}, "agreement": "The slab's 4 methods with dispersion span 0.39 eV, or 30% of r²SCAN+rVV10's value.", "zero_point_term_to_add_eV": {"r²SCAN+rVV10": -0.03}}, {"quantity": "adsorption energy", "definition": "The energy of the adsorbed complex less that of the reactants apart. It's negative where the gas binds, before it reacts. Only places near the reacting sites were searched.", "eV": {"r²SCAN+rVV10": -1.02, "HSE06-D3(BJ)": -0.68, "rev-vdW-DF2": -0.76, "RPBE": 0.16, "ωB97M-V": -0.94}, "agreement": "The slab's 4 methods with dispersion agree on the sign, and span 0.34 eV, or 33% of r²SCAN+rVV10's value. RPBE, without dispersion, has the opposite sign to r²SCAN+rVV10.", "zero_point_term_to_add_eV": {"r²SCAN+rVV10": 0.04}}, {"quantity": "reaction energy", "definition": "The energy of the path's end less that of the reactants apart. It's negative where the step releases energy. The product is the minimum in which this path ends, and may not be the lowest.", "eV": {"r²SCAN+rVV10": -0.41, "HSE06-D3(BJ)": 0.04, "rev-vdW-DF2": -0.16, "RPBE": 0.78, "ωB97M-V": -0.21}, "agreement": "The slab's 4 methods with dispersion disagree on the sign, and span 0.45 eV, or 110% of r²SCAN+rVV10's value. RPBE, without dispersion, has the opposite sign to r²SCAN+rVV10.", "zero_point_term_to_add_eV": {"r²SCAN+rVV10": 0.03}}, {"quantity": "reaction energy to the lowest product found", "definition": "The energy of the same bond's splitting, to the lowest product of a separate search over sites and conformers, which a learned potential proposed and DFT relaxed. No path to that product was calculated. This case's series take this value. In it S129 is bonded to O128, F131, F133 and F132; F130 is bonded to W110.", "eV": {"r²SCAN+rVV10": -0.76, "HSE06-D3(BJ)": -0.24, "rev-vdW-DF2": -0.46, "RPBE": 0.81, "ωB97M-V": -0.58}, "agreement": "The slab's 4 methods with dispersion agree on the sign, and span 0.52 eV, or 68% of r²SCAN+rVV10's value. RPBE, without dispersion, has the opposite sign to r²SCAN+rVV10."}], "rate_constants": {"about": "log₁₀ of rates in s⁻¹ over one saddle at one site, by harmonic transition-state theory. Each takes its method's energies, and r²SCAN+rVV10's quantum vibrations of the atoms that the zero-point terms cover, with those under 50 cm⁻¹ raised to that. The spread is that of the methods with dispersion. It isn't the whole error, since tunnelling, other paths, anharmonic motion and the other atoms' entropy are left out. None is given where a barrier is too low for the theory, or from a molecule that the method binds by under 3kT. They haven't been checked against measurements, and aren't rates of growth or etching.", "tables": [{"of": "From the gas over the saddle. It's for a free site and an ideal gas at 1 Torr, and holds while adsorbed molecules mostly desorb again. None is given where they would mostly fill the site.", "rates": [{"celsius": 25, "log10_per_second": {"r²SCAN+rVV10": null, "HSE06-D3(BJ)": -16.3, "rev-vdW-DF2": -8.1, "RPBE": -26.3, "ωB97M-V": null}}, {"celsius": 250, "log10_per_second": {"r²SCAN+rVV10": -3.1, "HSE06-D3(BJ)": -9.2, "rev-vdW-DF2": -4.6, "RPBE": -15.0, "ωB97M-V": -6.3}, "spread_in_decades": 6.1}, {"celsius": 600, "log10_per_second": {"r²SCAN+rVV10": -1.6, "HSE06-D3(BJ)": -5.3, "rev-vdW-DF2": -2.5, "RPBE": -8.7, "ωB97M-V": -3.5}, "spread_in_decades": 3.7}]}, {"of": "From the adsorbed complex over the saddle. The molecule can desorb instead, so this doesn't rank gases by how readily they react.", "rates": [{"celsius": 25, "log10_per_second": {"r²SCAN+rVV10": -9.6, "HSE06-D3(BJ)": -14.6, "rev-vdW-DF2": -7.9, "RPBE": null, "ωB97M-V": -13.9}, "spread_in_decades": 6.7}, {"celsius": 250, "log10_per_second": {"r²SCAN+rVV10": -0.3, "HSE06-D3(BJ)": -3.1, "rev-vdW-DF2": 0.7, "RPBE": null, "ωB97M-V": -2.7}, "spread_in_decades": 3.8}, {"celsius": 600, "log10_per_second": {"r²SCAN+rVV10": 4.7, "HSE06-D3(BJ)": 3.0, "rev-vdW-DF2": 5.3, "RPBE": null, "ωB97M-V": 3.3}, "spread_in_decades": 2.3}]}, {"of": "Backwards from the path's end over the saddle.", "rates": [{"celsius": 25, "log10_per_second": {"r²SCAN+rVV10": 0.7, "HSE06-D3(BJ)": -2.5, "rev-vdW-DF2": 2.3, "RPBE": 0.0, "ωB97M-V": -1.5}, "spread_in_decades": 4.8}, {"celsius": 250, "log10_per_second": {"r²SCAN+rVV10": 5.6, "HSE06-D3(BJ)": 3.8, "rev-vdW-DF2": 6.6, "RPBE": 5.3, "ωB97M-V": 4.4}, "spread_in_decades": 2.8}, {"celsius": 600, "log10_per_second": {"r²SCAN+rVV10": 8.3, "HSE06-D3(BJ)": 7.2, "rev-vdW-DF2": 8.8, "RPBE": 8.1, "ωB97M-V": 7.6}, "spread_in_decades": 1.6}]}]}, "notes": ["HSE06-D3(BJ)'s values are less sure, since the program warned of the surface before the step, the saddle, the path's end and the adsorbed complex (dispersion reference change).", "D3's coefficients for W switch near these structures, by a step of about 0.15 eV for each such atom, so HSE06-D3(BJ)'s values, and any that build on them, are less sure."], "states": {"about": "All of these are r²SCAN+rVV10's, unless a key names another method. An atom's number is its place in the cell, and a bonded neighbour is any atom within about 1.3 times the sum of the covalent radii, which at a saddle can be a mere contact. Energies count from the surface before the step, with any arriving gas far away. An imaginary wavenumber is from DFT's curvature along a direction that the optimiser's model gave, so its size is a lower limit. A slab's gap and edges are those of the whole thin slab at its k-points, surface states and underside included, so they aren't the material's own. Those points omit Γ, so they can overstate even the slab's gap, and serve only to compare states. Where a molecule has no bound empty level, its LUMO is a state of its box. The dipole is the whole cell's, and is positive where its positive end is on top.", "in_order": [{"state": "the surface before the step", "is": "a minimum", "bonded_neighbours_Å": {"W107": "O95 1.73, O101 1.85, O121 1.87, O105 1.90, O123 1.92", "O125": "W118 1.69"}, "bader_charges_e": {"W107": 3.13, "O125": -0.79}, "gap_eV": {"r²SCAN+rVV10": 2.05, "HSE06-D3(BJ)": 2.95}, "band_edges_from_the_vacuum_eV": {"r²SCAN+rVV10": {"highest_filled": -8.37, "lowest_empty": -6.32}, "HSE06-D3(BJ)": {"highest_filled": -9.12, "lowest_empty": -6.17}}, "dipole_e_Å": -0.01}, {"state": "the arriving gas", "is": "a molecule of SF₄", "lengths_Å": {"F130–S129": 1.56}, "bonded_neighbours_Å": {"S129": "F130 1.56, F131 1.56, F133 1.66, F132 1.66", "F130": "S129 1.56"}, "bader_charges_e": {"S129": 2.69, "F130": -0.68}, "homo_lumo_gap_eV": {"r²SCAN+rVV10": 5.69, "HSE06-D3(BJ)": 7.04}}, {"state": "the adsorbed complex", "is": "a minimum off the path, the lowest that was found with the gas whole, which may lie at another site", "energy_eV": -1.02, "lengths_Å": {"F130–S129": 1.54, "F132–W107": 2.18, "S129–O127": 2.61}, "bonded_neighbours_Å": {"W107": "O95 1.74, O101 1.85, O121 1.86, O105 1.94, O123 1.94, F132 2.18", "O127": "W115 1.71", "S129": "F131 1.54, F130 1.54, F133 1.59, F132 1.96", "F130": "S129 1.54", "F132": "S129 1.96, W107 2.18"}, "bader_charges_e": {"W107": 3.19, "O127": -0.88, "S129": 2.73, "F130": -0.68, "F132": -0.67, "sum over the atoms from the gas": 0.03}, "gap_eV": {"r²SCAN+rVV10": 2.06, "HSE06-D3(BJ)": 2.96}, "dipole_e_Å": 0.35, "other_bonds_since_the_reactants": "W107–F132 formed"}, {"state": "the path's start", "is": "a minimum", "energy_eV": -0.42, "lengths_Å": {"F130–S129": 1.6, "W107–F130": 2.79, "O125–S129": 2.88}}, {"state": "the saddle", "is": "a saddle", "energy_eV": 0.29, "lengths_Å": {"F130–S129": 2.11, "W107–F130": 2.1, "O125–S129": 2.02}, "imaginary_wavenumber_per_cm": 236, "bonded_neighbours_Å": {"W107": "O95 1.75, O101 1.85, O121 1.89, O105 1.90, O123 1.96, F130 2.10", "O125": "W118 1.76, S129 2.02", "S129": "F131 1.58, F133 1.60, F132 1.62, F130 2.11, O125 2.02", "F130": "W107 2.10, S129 2.11"}, "bader_charges_e": {"W107": 3.21, "O125": -0.91, "S129": 2.48, "F130": -0.67, "sum over the atoms from the gas": -0.13}, "gap_eV": {"r²SCAN+rVV10": 2.03, "HSE06-D3(BJ)": 2.93}, "dipole_e_Å": 0.22}, {"state": "the path's end", "is": "a minimum", "energy_eV": -0.41, "lengths_Å": {"F130–S129": 3.34, "W107–F130": 1.93, "O125–S129": 1.82}, "bonded_neighbours_Å": {"W107": "O95 1.78, O123 1.84, O105 1.87, O121 1.95, O101 2.01, F130 1.93", "O125": "W118 1.81, S129 1.82", "S129": "F133 1.54, F132 1.55, F131 1.63, O125 1.82", "F130": "W107 1.93"}, "bader_charges_e": {"W107": 3.25, "O125": -1.0, "S129": 2.66, "F130": -0.68, "sum over the atoms from the gas": -0.03}, "gap_eV": {"r²SCAN+rVV10": 2.06, "HSE06-D3(BJ)": 2.96}, "dipole_e_Å": 0.29}]}, "structures": {"about": "Positions in Å of the reacting groups and the atoms that hold them, with the vacuum along +z. The minima and saddles are r²SCAN+rVV10's. The slab is periodic in its plane, so two bonded atoms may be printed a cell apart.", "the path's start": "O95 9.03 6.12 17.75; O101 10.83 7.32 19.56; O105 10.58 4.72 19.67; W107 9.38 6.18 19.44; W118 12.10 8.70 20.15; O121 8.25 7.54 20.02; O123 8.07 4.96 20.16; O125 12.06 8.33 21.81; S129 10.11 7.05 23.48; F130 10.07 6.18 22.14; F131 8.74 6.62 24.11; F132 9.27 8.22 22.64; F133 10.79 5.73 24.20", "the saddle": "O95 9.07 6.06 17.76; O101 10.90 7.33 19.27; O105 10.63 4.64 19.54; W107 9.48 6.16 19.46; W118 12.04 8.74 19.99; O121 8.29 7.56 19.92; O123 8.08 4.95 20.11; O125 11.90 8.18 21.65; S129 10.68 7.46 23.10; F130 10.01 6.28 21.49; F131 9.58 6.62 23.84; F132 9.54 8.37 22.40; F133 11.67 6.19 23.08", "the path's end": "O95 9.13 6.08 17.75; O101 10.94 7.29 19.31; O105 10.62 4.58 19.48; W107 9.41 6.01 19.51; W118 11.95 8.66 19.91; O121 8.34 7.59 19.90; O123 7.98 4.94 20.00; O125 11.94 8.26 21.68; S129 11.21 8.55 23.33; F130 9.91 6.18 21.36; F131 10.47 8.68 24.77; F132 9.83 8.65 22.63; F133 11.37 7.04 23.55"}, "notes_on_the_results": {"doubts": ["The path's start lies 0.59 eV above the adsorbed complex. No path up to it was converged, so a higher saddle may lie there.", "The program warned of the lowest product in HSE06-D3(BJ) (dispersion reference change)."]}, "run_times": ["search for the step's paths with the learned potential PET-MAD and D3(BJ) (133 atoms): 4,352 s on 16 vCPUs (Intel Xeon).", "starts for a second search with the learned potential PET-MAD and D3(BJ) (133 atoms): 454 s on 8 vCPUs (AMD EPYC).", "searches for saddles and their ends with a learned potential, and not DFT (133 atoms): 53 s on one shared H100.", "r²SCAN+rVV10 relaxation, with the learned potential PET-MAD choosing the steps, 11 runs (128 to 133 atoms): 167 to 3,193 s each on 16 vCPUs (AMD EPYC, AMD EPYC 9755, Intel Xeon, Intel Xeon 6975P-C, Intel Xeon Platinum 8259CL).", "r²SCAN+rVV10 single point, with a search for lower electronic states, 14 runs (128 to 133 atoms): 349 to 1,086 s each on 16 vCPUs (AMD EPYC, AMD EPYC 9755, Intel Xeon, Intel Xeon 6975P-C).", "r²SCAN+rVV10 relaxation of a molecule in the DFT code, with the learned potential PET-MAD choosing the steps (5 atoms): 26 s on 8 vCPUs (AMD EPYC).", "r²SCAN+rVV10 single point of a molecule in the DFT code, with a search for lower electronic states (5 atoms): 24 s on 8 vCPUs (AMD EPYC).", "r²SCAN+rVV10 search for saddles and their ends in the DFT code, with the learned potential PET-MAD choosing the steps (133 atoms): 1,949 s on 16 vCPUs (AMD EPYC).", "rev-vdW-DF2 single point, with a search for lower electronic states, 2 runs (128 to 133 atoms): 217 to 258 s each on 16 vCPUs (AMD EPYC 9755, Intel Xeon 6975P-C).", "RPBE single point, with a search for lower electronic states, 2 runs (128 to 133 atoms): 170 to 285 s each on 16 vCPUs (Intel Xeon 6975P-C, Intel Xeon Platinum 8488C).", "HSE06-D3(BJ) single point, with a search for lower electronic states, 2 runs (128 to 133 atoms): 37 to 38 s each on one H100.", "ωB97M-V single point, with a search for lower electronic states, 2 runs (128 to 133 atoms): 99 to 113 s each on one H100.", "rev-vdW-DF2 single point of a molecule in the DFT code, with a search for lower electronic states (5 atoms): 17 s on 8 vCPUs (AMD EPYC).", "RPBE single point of a molecule in the DFT code, with a search for lower electronic states (5 atoms): 8 s on 8 vCPUs (AMD EPYC).", "HSE06-D3(BJ) single point of a molecule in the DFT code, with a search for lower electronic states (5 atoms): 17 s on 8 vCPUs (AMD EPYC).", "ωB97M-V single point of a molecule in the DFT code, with a search for lower electronic states (5 atoms): 55 s on 8 vCPUs (AMD EPYC).", "rev-vdW-DF2 single points on 3 structures in the DFT code, with a search for lower electronic states (133 atoms): 494 s on 16 vCPUs (AMD EPYC).", "RPBE single points on 3 structures in the DFT code, with a search for lower electronic states (133 atoms): 468 s on 16 vCPUs (AMD EPYC).", "HSE06-D3(BJ) single points on 3 structures in the DFT code, with a search for lower electronic states (133 atoms): 108 s on one H100.", "ωB97M-V single points on 3 structures in the DFT code, with a search for lower electronic states (133 atoms): 350 s on one H100.", "r²SCAN+rVV10 force constants by finite differences in the DFT code, 4 runs (128 to 133 atoms): 2,846 to 5,222 s each on 16 vCPUs (Intel Xeon).", "r²SCAN+rVV10 force constants by finite differences in the DFT code (5 atoms): 89 s on 8 vCPUs (AMD EPYC)."]}